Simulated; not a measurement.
{"formula": "SrMg4Sn3", "space_group": "P4/mmm", "property": "electric field gradients and quadrupole couplings", "method": {"name": "r²SCAN", "program": "dft", "known_error": "In our tests on 74 crystals, 83 quadrupole couplings of various elements lay typically 10% from the measured ones, and within 25% four times in five, though small ones can be far off."}, "notes": ["The gradients are for atoms at rest. Vzz is the tensor's principal value of largest size. A coupling is the size of eQVzz/h, for the isotope's tabulated quadrupole moment Q (Stone, IAEA, INDC(NDS)-0833, 2021). A site's number counts its element's sites in the structure's order.", "Spin–orbit coupling is left out, which can move the gradients at and beside Sn. In our tests it moved some heavy elements' by next to nothing, and Bi's in Bi₂Se₃ by over half."], "caution": "Some of these results are doubtful; see the notes after them.", "structure": {"cell": {"a": 4.8, "c": 9.458}, "sites": [["Sr", "1a", 0, 0, 0], ["Mg", "4i", 0, 0.5, 0.3208], ["Sn", "1b", 0, 0, 0.5], ["Sn", "2h", 0.5, 0.5, 0.1512]], "relaxed_in": "r²SCAN", "starting_structure": "a calculated one from the Open Quantum Materials Database"}, "values": {"sites": {"Sr": {"Vzz_1e21_V_per_m2": 1.75, "asymmetry": 0.0, "isotope": "87Sr", "quadrupole_coupling_size_MHz": 12.9, "highest_NQR_line_MHz": 2.15}, "Mg": {"Vzz_1e21_V_per_m2": 0.18, "asymmetry": 0.04, "Vzz_axis": "at right angles to c", "isotope": "25Mg", "quadrupole_coupling_size_MHz": 0.878, "highest_NQR_line_MHz": 0.263}, "Sn1": {"Vzz_1e21_V_per_m2": 2.2, "asymmetry": 0.0}, "Sn2": {"Vzz_1e21_V_per_m2": 17.1, "asymmetry": 0.0}}}, "ground_state": {"method": "r²SCAN", "program": "dft", "energy_above_hull_meV_per_atom": 3, "magnetic_order": "none"}, "notes_on_the_results": {"notes": ["Among the atoms of Mg, Vzz lies along 2 different directions.", "At Sr, Sn1 and Sn2, a coarser mesh of k-points may change the gradient by up to a quarter, or by 0.04 × 10²¹ V/m² where it is small."]}, "run_times": {"this_property": ["r²SCAN single point with electric field gradients (8 atoms, 1,728 k-points): 11 s on 16 vCPUs (AMD EPYC).", "r²SCAN single point with electric field gradients (8 atoms, 968 k-points): 14 s on 4 vCPUs (AMD EPYC).", "Together these used 3.9 vCPU-minutes."]}}